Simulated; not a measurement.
{"formula": "KCaCrO4", "space_group": "P2_1/m", "property": "Bader charges", "method": {"name": "r²SCAN+U (U = 1 eV on Cr), with Bader's analysis of the density", "program": "our DFT code", "known_error": "In our tests on over 100 crystals, our DFT code's and VASP's mean charges of an element differed by 0.01 e in the median, and by about 0.3 e at most, in perchlorates, where our DFT code's match a calculation with all the electrons."}, "notes": ["A Bader charge is not an oxidation state: in a salt it's usually smaller, and in an alloy it also counts how the atoms share the space.", "Our own script averages the atoms' charges, and gives any maximum of the density on a bond between two like atoms of a non-metal or metalloid to those atoms.", "The remaining notes are on the crystal's structure and ground state.", "r²SCAN+U can choose the wrong magnetic order, or give one to a crystal that really has none."], "caution": "The crystal's structure or ground state is in some doubt; see the notes after the results.", "values": {"mean_charges_e": {"K": 0.88, "Ca": 1.61, "Cr": 2.04, "O": -1.13}, "mean_basin_volumes_Å3": {"K": 20.5, "Ca": 12.1, "Cr": 7.6, "O": 17.8}}, "structure": {"cell": {"a": 5.736, "b": 5.703, "c": 7.191, "beta": 106.96}, "sites": [["K", "2e", 0.2026, 0.25, 0.4297], ["Ca", "2e", 0.2872, 0.25, 0.9533], ["Cr", "2e", 0.7418, 0.25, 0.8235], ["O", "2e", 0.9331, 0.25, 0.6836], ["O", "2e", 0.9302, 0.25, 0.0536], ["O", "4f", 0.4535, 0.5187, 0.2028]], "relaxed_in": "r²SCAN+U (U = 1 eV on Cr)", "starting_structure": "a calculated one from the Alexandria database"}, "ground_state": {"method": "r²SCAN+U", "program": "our DFT code", "energy_above_hull_meV_per_atom": 81, "magnetic_order": "ferromagnetic", "kind_of_order_is_decided_in_this_method": false}, "notes_on_the_results": {"notes": ["The remaining notes are on the crystal's structure and ground state.", "The magnetic order is undecided, since the lowest states are too close to rank with confidence.", "The gap depends on the order: in r²SCAN+U and on the same k-points, another state, with opposed spins and no net moment, has a gap that is 0.19 eV wider.", "In our tests on oxides of tetravalent or pentavalent Cr, so narrow a gap in r²SCAN with a U was typically a quarter of HSE06's. So it may be several times too narrow, though the only one that we could set against measurement was too wide."]}, "run_times": {"this_property": ["Our DFT code, r²SCAN+U single point with Bader charges (14 atoms, 200 k-points, spin-polarised): 45 s on 16 vCPUs (Intel Xeon)."]}}